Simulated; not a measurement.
{"formula": "Li4ZnBr6", "space_group": "Cc", "property": "electric field gradients and quadrupole couplings", "method": {"name": "r²SCAN+rVV10", "program": "dft", "known_error": "In our tests on 74 crystals, 83 quadrupole couplings of various elements lay typically 10% from the measured ones, and within 25% four times in five, though small ones can be far off."}, "notes": ["The gradients are for atoms at rest. Vzz is the tensor's principal value of largest size. A coupling is the size of eQVzz/h, for the isotope's tabulated quadrupole moment Q (Stone, IAEA, INDC(NDS)-0833, 2021). A site's number counts its element's sites in the structure's order.", "The remaining notes are on the crystal's structure and ground state.", "The gap of a halide in r²SCAN+rVV10 is typically 25 to 35% too narrow, by our tests."], "caution": "Some of these results are doubtful; see the notes after them.", "structure": {"cell": {"a": 12.339, "b": 7.409, "c": 12.93, "beta": 107.5}, "sites": [["Li", "4a", 0, 0.0417, 0], ["Li", "4a", 0.1584, 0.2601, 0.3214], ["Li", "4a", 0.3186, 0.3318, 0.6677], ["Li", "4a", 0.3452, 0.1185, 0.965], ["Zn", "4a", 0.0849, 0.2272, 0.7388], ["Br", "4a", 0.1964, 0.0069, 0.1896], ["Br", "4a", 0.1352, 0.2432, 0.9292], ["Br", "4a", 0.137, 0.5045, 0.6724], ["Br", "4a", 0.335, 0.2228, 0.4831], ["Br", "4a", 0.3969, 0.3397, 0.1303], ["Br", "4a", 0.4641, 0.2803, 0.8574]], "relaxed_in": "r²SCAN+rVV10", "starting_structure": "a calculated one from the Alexandria database"}, "values": {"sites": {"Li1": {"Vzz_1e21_V_per_m2": 0.042, "asymmetry": 0.4, "isotope": "7Li", "quadrupole_coupling_size_MHz": 0.04, "highest_NQR_line_MHz": 0.021}, "Li2": {"Vzz_1e21_V_per_m2": 0.065, "asymmetry": 0.56, "isotope": "7Li", "quadrupole_coupling_size_MHz": 0.063, "highest_NQR_line_MHz": 0.033}, "Li3": {"Vzz_1e21_V_per_m2": 0.065, "asymmetry": 0.83, "isotope": "7Li", "quadrupole_coupling_size_MHz": 0.063, "highest_NQR_line_MHz": 0.035}, "Li4": {"Vzz_1e21_V_per_m2": 0.078, "asymmetry": 0.6, "isotope": "7Li", "quadrupole_coupling_size_MHz": 0.075, "highest_NQR_line_MHz": 0.04}, "Zn": {"Vzz_1e21_V_per_m2": -2.16, "asymmetry": 0.6, "isotope": "67Zn", "quadrupole_coupling_size_MHz": 6.36, "highest_NQR_line_MHz": 1.8}, "Br1": {"Vzz_1e21_V_per_m2": 14.0, "asymmetry": 0.31, "Vzz_axis": "towards a neighbouring Zn", "isotope": "79Br", "quadrupole_coupling_size_MHz": 104, "highest_NQR_line_MHz": 53.0}, "Br2": {"Vzz_1e21_V_per_m2": 19.5, "asymmetry": 0.43, "Vzz_axis": "towards a neighbouring Zn", "isotope": "79Br", "quadrupole_coupling_size_MHz": 146, "highest_NQR_line_MHz": 75.2}, "Br3": {"Vzz_1e21_V_per_m2": 16.5, "asymmetry": 0.43, "Vzz_axis": "towards a neighbouring Zn", "isotope": "79Br", "quadrupole_coupling_size_MHz": 123, "highest_NQR_line_MHz": 63.6}, "Br4": {"Vzz_1e21_V_per_m2": 4.02, "asymmetry": 0.92, "Vzz_axis": "at 44° to its shortest bond (to Li)", "isotope": "79Br", "quadrupole_coupling_size_MHz": 30.0, "highest_NQR_line_MHz": 17.0}, "Br5": {"Vzz_1e21_V_per_m2": 17.0, "asymmetry": 0.37, "Vzz_axis": "towards a neighbouring Zn", "isotope": "79Br", "quadrupole_coupling_size_MHz": 127, "highest_NQR_line_MHz": 64.9}, "Br6": {"Vzz_1e21_V_per_m2": -5.74, "asymmetry": 0.57, "Vzz_axis": "at 71° to its shortest bond (to Li)", "isotope": "79Br", "quadrupole_coupling_size_MHz": 42.9, "highest_NQR_line_MHz": 22.6}}}, "ground_state": {"method": "r²SCAN+rVV10", "program": "dft", "energy_above_hull_meV_per_atom": 43, "magnetic_order": "none"}, "notes_on_the_results": {"notes": ["By Löwdin's projections, Br2's p orbital along the axis of Vzz holds 1.78 electrons, and the two across it 1.93 each on average; Br3's p orbital along the axis of Vzz holds 1.80 electrons, and the two across it 1.93 each on average; Br5's p orbital along the axis of Vzz holds 1.80 electrons, and the two across it 1.93 each on average. These counts move charge from anions to cations, so they compare only between sites with like neighbours, and to about 0.03 electron. In our tests an imbalance of under 0.2 electron followed the gradient poorly.", "Where the asymmetry is near 1, Vzz's sign and axis say little.", "The remaining notes are on the crystal's structure and ground state.", "The crystal's relaxation moved far from the starting structure."]}, "run_times": {"this_property": ["r²SCAN+rVV10 single point with electric field gradients (22 atoms, 72 k-points): 25 s on 16 vCPUs (Intel Xeon).", "r²SCAN+rVV10 single point (22 atoms, 72 k-points): 23 s on 16 vCPUs (Intel Xeon).", "Together these used 13 vCPU-minutes."]}}